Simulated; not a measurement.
{"formula": "Na3AlF6", "space_group": "P2_1/c", "property": "the electronic and static permittivities, Born charges and optical vibrations at Γ", "method": {"name": "the dielectric response, starting from the crystal as relaxed in PBE+D3", "program": "our DFT code", "run_in": "PBE+D3", "as_run": ["Our DFT code calculated the response to a field and the vibrations at Γ by perturbation theory in PBE+D3, for the relaxed crystal."], "by_quantity": ["birefringence: PBE+D3, of the electrons alone, at long wavelengths; in size", "refractive index: PBE+D3, of the electrons alone, at long wavelengths"], "in_general": "Perturbation theory gives the electronic permittivity and, except in most magnets, the Born charges. Where it can't take the ground state's functional, another stands in. Harmonic vibrations give the ions' part. Against measurements, r²SCAN's electronic permittivity was typically 5% off (HSE06's 2%), at worst 31% high or 66% low, and the top frequency 3%. Across 120 crystals, r²SCAN's static permittivity was typically 4% off below 20, and 21% above. Our DFT code gives the electrons' response and force constants. A repeat uses VASP. Our own scripts take slopes where runs give only forces or Berry phases, impose symmetry and sum rules, find the modes, and apply Gonze and Lee's formulas."}, "notes": ["Our DFT code calculated the response to a field and the vibrations at Γ by perturbation theory in PBE+D3, for the relaxed crystal."], "values": {"electronic_permittivity": 1.89, "static_permittivity": 6.6, "refractive_index": 1.376, "birefringence": 0.001, "lowest_optical_vibration_at_Γ_in_cm⁻¹": 85, "highest_vibration_at_Γ_without_the_longitudinal_shift_in_cm⁻¹": 599, "highest_vibration_at_Γ_with_the_longitudinal_shift_in_cm⁻¹": 655}, "structure": {"cell": {"a": 5.41, "b": 5.631, "c": 9.469, "beta": 124.59}, "sites": [["Na", "2a", 0, 0, 0], ["Na", "4e", 0.2312, 0.0559, 0.747], ["Al", "2d", 0.5, 0, 0.5], ["F", "4e", 0.1758, 0.1734, 0.4516], ["F", "4e", 0.2712, 0.7292, 0.4342], ["F", "4e", 0.3886, 0.048, 0.28]], "relaxed_in": "PBE+D3", "starting_structure": "a measured one from the Crystallography Open Database"}, "notes_on_the_results": {"notes": ["Electronic permittivity ε∞, with the ions held: 1.89 along b, and from 1.89 to 1.90 in the plane of a and c, with a mean of 1.89. Well below the gap and above the vibrations, the mean gives a refractive index of 1.376, and the birefringence is 0.001.", "Born charges in e, as means over directions: Na1 +1.06, Na2 +1.07, Al +2.69, F1 −0.98 (principal values −1.24, −0.86 and −0.84), F2 −0.99 (principal values −1.27, −0.86 and −0.83), F3 −0.98 (principal values −1.25, −0.87 and −0.82).", "Static permittivity, with the ions free and the cell held: 5.49 along b, and from 5.48 to 8.74 in the plane of a and c, with a mean of 6.57. Of the 4.68 that the ions add to the mean, 1.19 comes from the vibration at 87 cm⁻¹ (kinetic energy 65% F, 23% Na and 12% Al), 0.59 from that at 170 cm⁻¹ (51% F and 47% Na) and 0.52 from that at 155 cm⁻¹ (63% Na and 28% F). The lowest vibration that adds 0.1 or more is at 86 cm⁻¹ (60% F, 26% Na and 14% Al), and adds 0.10. The polar vibrations' mean frequency, weighted by what each adds and taken over inverse squares, is 135 cm⁻¹.", "Optical vibrations at Γ, without the longitudinal shift, run from 85 to 599 cm⁻¹, and number 57. The lowest one's kinetic energy is 88% F and 12% Na, and the highest one's 64% Al and 35% F. With the field that a long polar wave brings, the highest frequency in any direction is 655 cm⁻¹, and that vibration's kinetic energy is 59% Al and 39% F."]}, "run_times": {"this_calculation": ["Our DFT code, PBE+D3 DFPT Γ-point phonons, permittivity and Born charges with their ground state (20 atoms, 36 k-points): 69 s on 16 vCPUs (AMD EPYC)."]}}